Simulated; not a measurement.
{"formula": "Mg2C", "space_group": "Fm-3m", "property": "quasiparticle band gap", "method": {"name": "G₀W₀ from r²SCAN, without phonons or spin–orbit coupling", "program": "dft", "known_error": "In our tests on 44 semiconductors without heavy atoms, none an oxide, G₀W₀ from r²SCAN missed the measured band gap by 0.15 eV on average, and was more often too wide."}, "notes": ["The DFT code gives the quasiparticle levels, and our own scripts extrapolate them in plane waves and k-points and interpolate them onto a denser mesh of k-points."], "structure": {"cell": {"a": 5.422}, "sites": [["Mg", "8c", 0.25, 0.25, 0.25], ["C", "4a", 0, 0, 0]], "relaxed_in": "r²SCAN", "starting_structure": "a calculated one from the Materials Cloud three-dimensional crystals database, as copied in the data set Massive Atomic Diversity"}, "values": {"band_gap_eV": 1.64, "gap_type": "indirect", "valence_top_at": "Γ", "conduction_bottom_at": "X", "least_direct_gap_eV": 2.49, "least_direct_gap_at": "Γ", "numerical_error_eV": 0.05, "quasiparticle_weight_at_valence_top": 0.75, "quasiparticle_weight_at_conduction_bottom": 0.8, "gap_between_the_same_states_in_r²SCAN_eV": 1.12, "gap_between_the_same_states_with_bare_exchange_eV": 6.4}, "ground_state": {"method": "r²SCAN", "program": "dft", "energy_above_hull_meV_per_atom": 161, "band_gap_eV": 1.11, "magnetic_order": "none"}, "notes_on_the_results": {"notes": ["On 512 k-points, with the screening and the empty bands cut off at 100 eV, G₀W₀'s gap is an unconverged 1.34 eV. Extrapolating the mesh, from 128 and 512 points, changes that by +0.01 eV. Extrapolating the basis, by runs with harder PAW files and cutoffs of up to 600 eV on a coarser mesh, changes it by +0.30 eV. The numerical error is about ±0.05 eV, mostly from the basis."]}, "run_times": {"this_property": ["G₀W₀@r²SCAN quasiparticle energies with their ground state, 6 runs (3 atoms): from 4 s (2×2×2 k-mesh, 102 bands, 100 eV screening cutoff) to 28 s (2×2×2 k-mesh, 1,342 bands, 600 eV screening cutoff) on 4 vCPUs (AMD EPYC), summing to 74 s.", "r²SCAN single point with band energies (3 atoms, 6×6×6 k-mesh, bands at 25 k-points): 4 s on 4 vCPUs (AMD EPYC).", "Together these used 5.2 vCPU-minutes."]}}